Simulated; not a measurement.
{"formula": "ZnV2O6", "space_group": "Pbcn", "property": "point defect", "of": {"defect": "interstitial V"}, "method": {"name": "DD-RSH-CAM supercell at one k-point, with the atoms held where r²SCAN left them after a search in PBEsol, and corrected for its size", "program": "VASP 6.6.1, with our DFT code for the band gap and the permittivities, and pydefect 0.10.1 for the correction", "known_error": "This sort of defect wasn't checked systematically, but donors' levels deeper than 0.1 eV were 0.4 eV from measured ones on average, and anion vacancies' 0.2 eV."}, "notes": ["Charges from +5 to −1 were calculated, in a supercell of 144 atoms whose images lie 11.1 Å apart. There, at one mean-value k-point, away from Γ, VASP relaxed 31 defect structures with PBEsol, and then, with r²SCAN, the best at each charge that the defect held. A relaxation stops, often at its first step in the second functional, once it is predicted to gain under 4 meV more in the first or 8 meV in the second, and that gain is counted. One that runs out of steps may have up to 50 meV left. The size correction (after Kumagai and Oba) uses a static permittivity of 22 to 34 by axis.", "Only its likeliest places were calculated, so a lower one may have been missed. Only the nearest neighbours are listed, so longer bonds may be left out.", "The remaining notes are on the crystal's structure and ground state.", "In our tests on thirteen oxides of pentavalent V, the gap in r²SCAN was from 13% narrower than the measured one to 30% wider, and more often wider."], "caution": "Some of these results are doubtful; see the notes after them.", "values": {"host_band_gap_eV": 4.2, "stable_charges": [5, 4, 2, 0, -1], "transition_levels": [{"charges": "+5/+4", "above_valence_band_eV": 1.5, "below_conduction_band_eV": 2.7}, {"charges": "+4/+2", "above_valence_band_eV": 1.88, "below_conduction_band_eV": 2.32}, {"charges": "+2/0", "above_valence_band_eV": 2.09, "below_conduction_band_eV": 2.1}, {"charges": "0/-1", "above_valence_band_eV": 2.14, "below_conduction_band_eV": 2.06}]}, "structure": {"cell": {"a": 13.515, "b": 5.589, "c": 4.778}, "sites": [["Zn", "4c", 0, 0.188, 0.25], ["V", "8d", 0.1627, 0.3158, 0.7464], ["O", "8d", 0.0837, 0.1247, 0.5988], ["O", "8d", 0.0984, 0.3997, 0.0516], ["O", "8d", 0.2467, 0.3644, 0.4046]], "relaxed_in": "r²SCAN", "starting_structure": "a calculated one from the Materials Cloud three-dimensional crystals database, as copied in the data set Massive Atomic Diversity"}, "ground_state": {"method": "r²SCAN", "program": "our DFT code", "energy_above_hull_meV_per_atom": 11, "magnetic_order": "none"}, "notes_on_the_results": {"notes": ["VASP then ran DD-RSH-CAM on seven of the defect's structures and on the perfect cell, with the atoms held. Those are the states that were stable in r²SCAN or might become so, with any other spin that lay lowest in PBEsol but that neither of the two could hold, and the hybrid hasn't tested any other charge. The valence-band top is the perfect cell's highest level, moved by r²SCAN's step from its k-point to the true top, and the gap of 4.2 eV is DD-RSH-CAM's by our DFT code. DD-RSH-CAM's share of exact exchange falls from 100% at short range to 15% at long range, which is the inverse of the crystal's electronic permittivity, and is half way between at 0.3 Å. Where a band edge is made of d levels whose shell isn't full, DD-RSH-CAM's gap can be far too wide: by 1 to 3 eV in the monoxides from MnO to NiO (Liu et al., 2020, J. Phys.: Condens. Matter 32, 015502). In our tests it is 0.7 eV too wide in TiO₂, whose shell is empty, and in LiCoO₂, whose cobalt has no moment, it is 6.5 eV where HSE06 gives 4.2.", "As the Fermi level rises through the gap, the defect's charge goes from +5 to +4, then +2, then 0, then −1. (+5/+4) lies 1.50 eV above the valence-band top and 2.70 eV below the conduction-band bottom. (+4/+2) lies 1.88 eV above the valence-band top and 2.32 eV below the conduction-band bottom. It takes more than one electron at once (negative U), and there the charge +3 lies 0.87 eV higher. (+2/0) lies 2.09 eV above the valence-band top and 2.10 eV below the conduction-band bottom. It takes more than one electron at once (negative U), and there the charge +1 lies 0.82 eV higher. (0/−1) lies 2.14 eV above the valence-band top and 2.06 eV below the conduction-band bottom.", "Counting from the valence-band top, the study from r²SCAN's energies, in HSE06's gap of 3.5 eV, has (+5/+4) at 2.02 eV; (+4/+2) at 2.41 eV; (+2/+1) at 2.49 eV; (+1/0) at 2.66 eV; (0/−1) at 3.27 eV. That puts (+5/+4) 1.48 eV, (+4/+2) 1.10 eV, (+2/+1) 1.02 eV, (+1/0) 0.84 eV and (0/−1) 0.24 eV below HSE06's conduction-band bottom.", "At a charge of +2, with three unpaired electrons and 85% of the atoms' spin on three V, it has 6 O at 1.88 to 1.95 Å. At a charge of +4, with one unpaired electron and 83% of the atoms' spin on one V, it has 6 O at 1.82 to 1.95 Å. At a charge of +5, it has 6 O at 1.78 to 1.94 Å. At a charge of 0, with five unpaired electrons and 86% of the atoms' spin on five V, it has 6 O at 1.88 to 1.95 Å. At a charge of −1, with four unpaired electrons and 88% of the atoms' spin on six V, it has 6 O at 1.87 to 1.95 Å.", "At a charge of −1, DD-RSH-CAM leaves a force of 3.0 eV/Å, net of any in the perfect cell, on an atom, so that state might gain up to some tenths of an eV by relaxing.", "Where V has a partly filled d or f shell, its levels are less sure, since its structures and spins come from semilocal functionals, and a hybrid too can misplace such a shell. At a charge of +5 the correction for the cell's size is 1.3 eV. It takes the charge as a point, and hasn't been tested here at so high a charge, so what rests on that state is less sure than usual.", "In r²SCAN another spin lay about as low at a charge of +1. The hybrid may not have been run with that spin, so such a charge may be more stable than it seems here.", "In the study in r²SCAN, the last electron at a charge of −1 is bound hardly more deeply, if at all, than one that traps itself in the perfect crystal, which gains 0.35 eV with its self-interaction avoided. So it may belong or pass to the host, and that charge may not be stable.", "The remaining notes are on the crystal's structure and ground state.", "Another structure of this formula, one from the Materials Project in space group C2/m, lies 6 meV per atom below the crystal."]}, "run_times": {"this_property": ["Our DFT code, r²SCAN DFPT permittivity and Born charges with their ground state (36 atoms, 40 k-points, further k-points of its own for the field's response): 31 s on 16 vCPUs (AMD EPYC).", "Our DFT code, RPA@r²SCAN dielectric matrix at one q-point with its ground state (36 atoms, 4 k-points, 1,506 empty bands, 150 eV screening cutoff): 98 s on 16 vCPUs (AMD EPYC).", "Our DFT code, DD-RSH-CAM single point (36 atoms, 24 k-points): 3.2 min on 16 vCPUs (AMD EPYC).", "Our DFT code, DD-RSH-CAM's screened stand-in single point with band energies (36 atoms, 24 k-points, bands at 6 k-points): 6.5 min on 16 vCPUs (AMD EPYC).", "Our DFT code, r²SCAN single point (36 atoms, 24 k-points): 17 s on 4 vCPUs (AMD EPYC).", "Our DFT code, HSE06 single point with band energies (36 atoms, 24 k-points, bands at 6 k-points): 4.4 min on 16 vCPUs (AMD EPYC).", "Our DFT code, r²SCAN single point with band energies (36 atoms, 64 k-points, bands at 4 k-points): 8 s on 16 vCPUs (AMD EPYC).", "Our DFT code, r²SCAN DFPT Γ-point phonons, permittivity and Born charges with their ground state (36 atoms, 40 k-points, further k-points of its own for the field's response): 1.8 min on 16 vCPUs (AMD EPYC).", "pydefect, finite-size charge corrections, 42 runs: 2 to 4 s each on 4 vCPUs, summing to 1.8 min.", "Its runs, timed or not, include those on the perfect crystal, and the semilocal search for the defect's structures."]}}